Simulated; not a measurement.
{"formula": "Al6C3N2", "space_group": "R-3m", "property": "doping limits", "method": {"name": "r²SCAN supercells of the charged native defects, at one k-point, relaxed in VASP, given their energies by single points in our DFT code, corrected for their size, and set against HSE06's band edges", "program": "VASP 6.6.1 for the supercells' structures, with our DFT code for their energies, our DFT code for the band edges and the permittivity, and pydefect 0.10.1 for the correction", "known_error": "Where two crystals' limits differed by 0.75 eV or more, the one with the lower value had reached the higher measured carrier density in 26 of 26 p-type pairs, mostly against three oxides, and 36 of 47 n-type ones, and in wide gaps the limits can be too hopeful by 0.7 eV or more. Those tests had VASP's energies for the supercells, and not our DFT code's. The cells weren't relaxed again in our DFT code, which would usually change the energies only slightly."}, "notes": ["A limit is the Fermi level at which the first of these native defects costs nothing, and says nothing of whether a dopant dissolves or is shallow."], "caution": "Some of these results are doubtful; see the notes after them.", "structure": {"cell": {"a": 3.257, "c": 40.257}, "sites": [["Al", "6c", 0, 0, 0.0873], ["Al", "6c", 0, 0, 0.1893], ["Al", "6c", 0, 0, 0.3087], ["C", "3a", 0, 0, 0], ["C", "6c", 0, 0, 0.1349], ["N", "6c", 0, 0, 0.2636]], "relaxed_in": "r²SCAN", "starting_structure": "a measured one from the Crystallography Open Database"}, "values": {"host_band_gap_eV": 0.41, "p_type_limit_above_valence_band_eV": 0.95, "n_type_limit_below_conduction_band_eV": 0.01, "growth_for_these_limits": "the best for each doping"}, "ground_state": {"method": "r²SCAN", "program": "our DFT code", "energy_above_hull_meV_per_atom": 101, "magnetic_order": "none"}, "notes_on_the_results": {"notes": ["With the donors and the acceptors in one growth, its two limits cross, so at every Fermi level some native defect's formation energy is below zero, and by these energies the crystal would disorder or decompose in that growth.", "The limits are from vacancies of Al, C and N; interstitial Al, C and N; the antisites N on C, N on Al, C on Al, Al on N, C on N and Al on C. Net charges are in brackets, with any spin. With its electrons paired, each is taken at its usual charges, or, if it has none, at growing charges of both signs, up to one that is too great for it, and beyond 4 only as far as its ions' full charges lead. Unpaired electrons are tried where one of those states has a level for them. A listed state needn't be the defect's stable one anywhere in the gap, and at a high charge may include carriers that the host traps beside it. The supercell has 99 atoms, and its images lie 9.8 Å apart. There, at one mean-value k-point, away from Γ, VASP relaxed 128 defect structures with PBEsol, and then, with r²SCAN, each defect's best at each charge that it held. A relaxation stops, often at its first step in the second functional, once it is predicted to gain under 4 meV more in the first or 8 meV in the second, and that gain is counted. One that runs out of steps may have up to 50 meV left. The size correction (after Kumagai and Oba) uses a static permittivity of 12.2 to 13.2 by axis, from our DFT code's perturbation theory with r²SCAN. That functional gives this crystal next to no gap, so the permittivity is a rough one, from a coarse k-mesh that avoids the points of high symmetry, and with the response to a field in HSE06.", "Aligned by the mean electrostatic potential, HSE06's valence-band top lies 0.47 eV below r²SCAN's, and its conduction-band bottom 0.08 eV below r²SCAN's, whose gap is 0.02 eV with the supercell's settings. Since its bands meet or nearly do, r²SCAN's edges needn't be the same states as HSE06's, so whatever rests on them is rough. The chemical potentials are bounded by the crystal's competing phases, calculated in our DFT code with r²SCAN at 0 K, and by N₂ at 1000 K and 1 bar, with free energies from CODATA and the NIST-JANAF tables. Any lower form of its own formula is ignored. These energies put the crystal 101 meV per atom above its competing phases of other formulas, so it is taken as level with them, which narrows the chemical potentials' range or fixes them. No growth is in equilibrium with so unstable a crystal. Its own atoms' chemical potentials are on average 0.10 eV higher than those that are used, and one element's may be many times that, which could shift a limit either way.", "The formation energies and limits are from single points in our DFT code with r²SCAN, at the same k-point, on the structures that VASP relaxed in that functional. The elements' energies are our DFT code's too, as the chemical potentials are. The structures, the spins and the orbitals that decide which states count are VASP's. So are r²SCAN's own gap and band edges above.", "p-type limit: 0.95 eV, counted from the valence-band top into the gap. With the Fermi level there, N on C (+) costs nothing. This is with chemical potentials, counted from the elements at 0 K, of −0.39 eV for Al, 0.00 eV for C and −2.88 eV for N, in equilibrium with elemental C, solid Al₄C₃ from the Materials Project and solid AlN from the Materials Project.", "In that growth, with the Fermi level at the valence-band top, the formation energies, in the order in which the donors would pin it, are −0.95 eV for N on C (+), 0.24 eV for the C vacancy (2+), an uncertain amount for Al on N (4+), 1.14 eV for the N vacancy (+), 1.86 eV for C on Al (+), 3.79 eV for Al on N (2+), 4.78 eV for interstitial N (2+, spin 1/2), 6.20 eV for N on Al (2+) and 6.18 eV for N on Al (+, spin 1/2). The energy of interstitial N (+) isn't given, since its structure may not be the lowest. The energy of interstitial N (3+) isn't given, since its structure may not be the lowest. The energy of interstitial C (2+) isn't given, since its structure may not be the lowest. The energy of interstitial C (4+) isn't given, since its structure may not be the lowest. The energy of interstitial Al (3+) isn't given, since its structure may not be the lowest. Where an amount is called uncertain, the potentials at the distant atoms, on which its correction for the supercell's size is aligned, disagree among themselves. Where a defect costs more at a greater charge, by these energies it never takes that charge with the Fermi level in the gap. N on C (+) has 4 Al at 1.88 to 1.90 Å, where C had 5 Al at 1.92 to 2.19 Å (of which 1 Al is now 2.60 Å away).", "n-type limit: 0.01 eV, counted from the conduction-band bottom into the gap. With the Fermi level there, C on N (−) costs nothing. By HSE06's edges that is too near the edge to tell whether n-type doping is hindered. This is with chemical potentials, counted from the elements at 0 K, of 0.00 eV for Al, −0.51 eV for C and −3.26 eV for N, in equilibrium with elemental Al, solid Al₄C₃ from the Materials Project and solid AlN from the Materials Project.", "In that growth, with the Fermi level at the conduction-band bottom, the formation energies, in the order in which the acceptors would pin it, are −0.01 eV for C on N (−), 1.33 eV for the Al vacancy (3−), an uncertain amount for the C vacancy (4−), an uncertain amount for the N vacancy (3−), 3.45 eV for the C vacancy (3−, spin 1/2), 2.50 eV for the N vacancy (2−, spin 1/2), 3.10 eV for the C vacancy (2−), 1.81 eV for the N vacancy (−), an uncertain amount for N on Al (4−), 6.27 eV for Al on N (2−), 7.85 eV for N on Al (2−), 4.25 eV for Al on N (−, spin 1/2) and 5.01 eV for Al on C (−). The energy of interstitial N (−) isn't given, since its structure may not be the lowest. The energy of interstitial N (3−) isn't given, since its structure may not be the lowest. The energy of interstitial C (2−) isn't given, since its structure may not be the lowest. Where an amount is called uncertain, the potentials at the distant atoms, on which its correction for the supercell's size is aligned, disagree among themselves. Where a defect costs more at a greater charge, by these energies it never takes that charge with the Fermi level in the gap. C on N (−) has 4 Al at 1.85 to 2.00 Å, where N had 4 Al at 1.81 to 2.01 Å.", "The N vacancy (3+), the N vacancy (2+), the C vacancy (4+), the C vacancy (3+), N on Al (4+), N on Al (3+), Al on N (6+), Al on N (5+) and N on Al (3−) are left out, since each doesn't hold that charge here, and takes electrons from the valence band or from distant atoms. Interstitial C (4−), interstitial C (3−), N on Al (6−), N on Al (5−), Al on N (4−) and Al on N (3−) are left out, since each doesn't hold that charge here, and gives electrons to the conduction band or to distant atoms. Whether a defect holds a charge was tested only in PBEsol or r²SCAN, so a state that is left out might be held with the Fermi level between r²SCAN's band edge and HSE06's.", "The remaining notes are on the crystal's structure and ground state.", "The ground state's bands, in r²SCAN, touch or overlap only slightly, and that functional can close a real gap."]}, "run_times": {"this_property": ["Our DFT code, r²SCAN single point, 32 runs: from 5 s (11 atoms, 100 k-points) to 1.9 min (98 atoms, 1 k-point, spin-polarised, charged cell) on 4 vCPUs, summing to 28 min.", "Our DFT code, HSE06 single point (11 atoms, 128 k-points): 14 s on 16 vCPUs (AMD EPYC).", "Our DFT code, r²SCAN single point with band energies (11 atoms, 196 k-points, bands at 4 k-points): 6 s on 4 vCPUs (AMD EPYC).", "Our DFT code, r²SCAN DFPT permittivity and Born charges with their ground state (11 atoms, 100 k-points): 41 s on 16 vCPUs (AMD EPYC).", "Our DFT code, HSE06 DFPT permittivity and Born charges with their ground state (11 atoms, 100 k-points): 31 min on 16 vCPUs (AMD EPYC).", "Our DFT code, r²SCAN DFPT Γ-point phonons with their ground state (11 atoms, 100 k-points): 2.1 min on 16 vCPUs (AMD EPYC).", "pydefect, finite-size charge corrections, 158 runs: 2 to 4 s each on 4 vCPUs (AMD EPYC), summing to 6.5 min.", "Its runs, timed or not, include those on the perfect crystal, and any on an element, but not those behind its hull of competing phases."]}}